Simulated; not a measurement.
{"film": "Mo", "face": "Mo(110)", "precursor": "MoH2(EtCp)2", "co_reactants": ["O3"], "abbreviations": {"EtCpH": "1-ethylcyclopentadiene, C7H10", "EtCp": "ethylcyclopentadienyl, C7H9"}, "about": "A calculated cycle of thermal atomic layer deposition (ALD), in growth on one face of the film itself, so it says nothing of nucleation on another material. Its values are calculated, and use a measurement only where they say so. The precursor and the process may never have been tried, and volatility wasn't calculated. * marks an adsorbed species, (g) a gas and (s) a solid. Formulas show which atoms are joined, and no multiple bonds.", "caveat": "In rev-vdW-DF2's tests of this slab with Cl, CO and an adatom, a finer k-mesh than the energies' moved an energy of adsorption by up to 0.03 eV (1.5%), a wider cell (where the site was the same) by 0.02 eV (0.8%), and more held layers by 0.02 eV (0.9%), where the percentages are of those energies' mean size. ", "series": ["Thermal ALD on Mo(110) with O3, in which the metal's precursor changes", "Thermal ALD on Mo(110) from MoH2(EtCp)2, in which the co-reactant changes", "Thermal ALD from MoH2(EtCp)2 and O3, in which the film or its face changes"], "conditions": "MoH2(EtCp)2 at 10 Pa for 2 s, then O3 at 100 Pa for 10 s, each followed by 5 s in vacuum.", "method": {"slab": "The slab was cut from the crystal at rev-vdW-DF2's lattice (a = 3.149 Å), and is 6.7 Å thick, with its lowest 50% of atoms held.", "dft": "Plane-wave PAW DFT in our DFT code. Each adsorbed fragment and each step was calculated alone on a slab about 11 to 14 Å wide. Learned potentials proposed poses and paths, and rev-vdW-DF2 gave the structures and the adsorbates' harmonic vibrations. r²SCAN+rVV10, optB88-vdW and RPBE are single points on those. optB88-vdW is close kin to rev-vdW-DF2, so their agreement shows little. RPBE has no dispersion, and can leave a molecule unbound on those structures, which acts as a false barrier to its landing, so its kinetics means little for bulky precursors.", "network": "The steps were listed by rule: the loss of each ligand, the scissions of small fragments, chosen transfers of H and of ligands, and the ways to volatile products. A step outside that list may be faster. A metal complex or silane that any of our cycles doses is taken only in the pose in which it lands, even where a step makes it on the face. Some have a form that is lower by 0.2 to about 2 eV, so such a step can be far too slow. A larger ligand breaks down only by the one or two routes that a rough search with the learned potential PET-MAD found easiest, and takes H in one order. That choice matters: for one Ru precursor, adding other cycles' carbon fragments cut the growth 7 to 600 times, and the precursor's own deposition thousands of times.", "rates": "Harmonic transition-state theory, on the adsorbates' own modes less a saddle's lowest, with those under 50 cm⁻¹ raised to that, and ideal gases with their full entropy. There's no tunnelling, and equivalent paths count once. Diffusion and a molecule's landing in its adsorbed state are assumed to have no barrier. An atom joins or leaves a solid, with no barrier, as a bare adatom. On a flat face a lone one usually lies well above the solid, so the last ligand may leave more easily at a real step or island. A metal atom can also do so with one of the face's O, as at a kink, and in a further run with one halogen. Either can give etching, which may or may not be real. Where DFT's layers of a compound film's own elements, or of Al or Zn, gather into islands, atoms also pass straight between those and the solids, which can speed etching as well as growth, though a step's values are a lone adatom's. Other atoms first have to leave theirs.", "simulation": "Our own mean-field rate equations, with 15 sites a nm² and nothing fitted to measurements, ran from the clean face for up to 100 cycles. Residues can go on building up for thousands, so even a growth that isn't marked as still changing may later fall, or stop. By-products never return, one with a metal, Si or B but no C or H leaves no faster than its vapour pressure in that functional allows (where it isn't also a reactant, and the calculated solids and 100 Pa of O2 can make it up; RPBE's is often many powers of ten above the others', and can give false etching), and the face keeps its structure. In a cycle, residues stay on top and block the face, and a solid that their chemical potentials favour is only noted. The precursor was also run by itself, on the steps that all its cycles on this face share, and once more with its metal's carbides, nitrides, oxides and phosphides free to grow and one atomic layer of the film within reach. Any carbon of its own can also become graphite, with no barrier, in a third such run, and in no other. In those three its own O, and its N except on a nitride, are crowded as its other fragments are. No other solid has a surface of its own, so the model can miss the growth of an oxide that ends a real window. The cycles ended sooner only where they repeated exactly, or were very slow to integrate. Any others are marked as still changing if their deposit varied by over 5% plus 0.005 atoms a nm² in the last 30, unless they swing. A swing's mean can depend on the time steps. Bare foreign adatoms that are under 1e-20 a site name no solid, unless the face also holds islands of them, or bare carbon chains.", "crowding": "A fragment's binding weakens as in DFT's layers of it, or of one with the same two or more atoms other than H, and steeply beyond the densest, which a small cell can make too sharp for a large ligand. Any other, and NH3, is raised by the layer's spreading pressure times its van der Waals footprint, and if it's volatile by at most its binding. Any attraction in DFT's layers is left out, unless single atoms gather into islands. A gas with a calculated vapour pressure counts as volatile above 1e-4 Pa, a sharp switch that can itself start or stop the growth. Only this cycle's own layers lend their curves, so another cycle on this face may crowd the same fragment differently. A molecule that may lie on top of the layer takes almost no room, so one that evaporates slowly can pile up past a layer. A metal complex's saddle is raised as its reactants are, and any other by the mean of its two sides. There are no hydrogen bonds between unlike species, so NH3 and H2O are hindered too much. In 5678 of our rev-vdW-DF2 calculations of a fragment or a saddle in a layer of another, made after this rule was chosen, the mean rise was 0.52 eV, and 0.80 eV by this rule, whose mean error was 0.50 eV (77% of the rises' mean size). 40% of those layers were of O, CO, Cl or F, and 75% on pure metals. A full layer can jam, since a step's products need their whole size in it, which can give a false lack of growth. Growth can be very sensitive to those sizes: making one residue 7% smaller cut one cycle's a hundredfold, and giving fragments that differ only in H their own sizes, in place of one, moved some onsets by over 200 K, in several functionals alike. The model also assumes that H crowds only H, that bare metal atoms crowd only each other, that a co-reactant's own O, N, halogen, Si, B, Al or Zn species crowd only each other (but for O beside a halide or oxide precursor), and that all the rest crowd each other. In DFT's layers those groups do crowd each other. The assumption stands in for a real layer's defects and for reactions on top of it, so the groups' amounts can add up to more than a real face holds. One further run has a single group. Where a layer was calculated in two cells, and its lone fragment binds more strongly in the wider one than in the narrower, that gain counts as part of the crowding here, also for the fragments that take its curve, and so isn't in the printed steps."}, "checks_against_measurements": ["This model missed our pass mark against published processes (70% of each outcome right, and temperatures within 50 K, better than guessing their median and 75% in order). So did an earlier version, whose cases guided its changes. It ran at its own doses, on flat faces, and is fitted to no case, but wasn't built blind to any. Growth counted, self-limited or not, at any temperature that the paper tried, unless one foreign solid stayed favoured. The figures are rev-vdW-DF2's. Its new cases are too few for a pass. Of 6 processes that grew the metal, it grew it in 3, but all of those are just old cases with one more dose. In 6 that grew an oxide or a nitride, it grew no metal, but nothing else either. For 7 precursors, its temperatures of decomposition were a mean 219 K from the published ones (42% of the absolute temperature; +162 K with its sign), or 120 K (23%; +40 K) if their carbon can become graphite, against 85 K for guessing their median. Many of the published ones are only upper bounds, and one is disputed. On the old cases, which are no test of the changes, it grew the metal in 19 of the 24 that did (RPBE in 4, and rev-vdW-DF2 in 2 if every adsorbate crowds every other), and wrongly in 3 of the 11 that didn't. It was off by 78 K (16%; +58 K) in 18 lowest reported temperatures of growth, against 47 K for guessing, and by 267 K (50%; +255 K) in 8 of decomposition, or 126 K (24%; +37 K) with graphite, against 86 K. Temperatures outside 50 to 650 °C count as those ends, and without graphite 9 of the 15 precursors didn't decompose below 650 °C. Most of the processes that grew the metal burn the ligands of Ru, Rh or Ir, and none confirms the model's growth from a chloride, or of a silicide or an aluminide.", "The model also missed our pass mark on published processes for Co, Cu, Ni, Pt, W and four nitrides, with no silicide or aluminide among them. They were listed beforehand, but the model was then changed after runs on closely related cycles, and a few weren't calculated. In rev-vdW-DF2 it grew the metal in 13 of 15 that did (7 if every adsorbate crowds every other, and 4 in RPBE), though two of those were only a Cu precursor's own decomposition. The count stayed at 13 until more of nitrogen's steps were added, which made it 14, but that came after these results had been seen, so the gain is no test. It grew the metal in just 2 of 12 more that had been set aside as poorer tests. It grew a conducting nitride in 2 of 10 that did, and only from 450 °C. Of 28 that gave an oxide, another nitride or nothing, it wrongly grew the conductor in 11 (4 with that crowding), and nothing in 14. With O₂ or O₃ as the only co-reactant, all 12 processes of Co, Cu, Ni and W really gave oxides, but it gave the metal in 7. It was off by a mean 122 K (23% of the absolute temperature; +89 K with its sign) in 11 lowest reported temperatures of growth, most of all on the nitrides, against 79 K for guessing their median. In 11 temperatures of decomposition, many only bounds and none on Cu or Ni, it was off by 264 K (51%; +264 K), or 135 K (26%; +84 K) with graphite, against 66 K. Those figures count as 650 °C the 2 that didn't grow below that, and the 7 that didn't decompose (1 with graphite).", "Against the tabulated enthalpies of 26 whole reactions of 12 precursors (halides, carbonyls and RuO₄), for each molecule of precursor, the mean absolute error was 1.57 eV (47% of the mean size) in rev-vdW-DF2, 1.59 (47%) in r²SCAN+rVV10, 1.94 (57%) in optB88-vdW and 1.76 (52%) in RPBE. Every one was too far uphill in every method, so the methods' spread doesn't show this error. VASP repeated three of them in all but RPBE, and was a further 0.05 to 0.36 eV uphill (2% to 13% of the error). In rev-vdW-DF2, 93 differences between them of over 0.3 eV (5.1 on average) were 15% off, and 95% had the right sign. So rev-vdW-DF2 missed our pass mark (0.5 eV and 15%). For 3 that burn two precursors' ligands, the mean absolute error was 5.53 eV (8.9% of the mean size) in rev-vdW-DF2, 4.46 (7.1%) in r²SCAN+rVV10, 5.67 (9.1%) in optB88-vdW and 4.88 (7.8%) in RPBE. So rev-vdW-DF2 missed our pass mark (the same).", "Against 15 barriers of small molecules on Ru, Rh, Ir and NiAl, derived from measurements (three are those of functionals that match molecular beams, one of them RPBE), the mean absolute error was 0.41 eV (46% of the mean size) in rev-vdW-DF2, 0.50 (55%) in r²SCAN+rVV10, 0.35 (39%) in optB88-vdW and 0.16 (18%) in RPBE. On average rev-vdW-DF2 put the 7 from the gas 0.56 eV (77%) too low, the 5 splittings on the surface 0.29 eV (31%) too low and the 3 recombinations 0.28 eV (22%) too high. In rev-vdW-DF2, 29 differences between them of over 0.2 eV (0.87 on average) were 58% off, and 86% had the right sign. So rev-vdW-DF2 missed our pass mark (0.2 eV and 25%, with differences under 50% off and 85% right in sign). RPBE met it. Trends between faces are barely tested. No measured case had a halogen, a precursor or a large ligand, or was on Mo or a silicide.", "Against 9 binding energies of H, O and small molecules on Ru, Rh and Ir, derived from measurements, the mean absolute error was 0.33 eV (29% of the mean size) in rev-vdW-DF2, 0.49 (43%) in r²SCAN+rVV10, 0.33 (29%) in optB88-vdW and 0.29 (25%) in RPBE. In rev-vdW-DF2, all of them were too strong. RPBE's error is mostly that of NH₃ and two alkanes, which it binds too weakly or not at all. In rev-vdW-DF2, 7 differences between them of over 0.2 eV (0.61 on average) were 25% off, and 100% had the right sign. So rev-vdW-DF2 missed our pass mark (0.2 eV and 25%, with differences under 50% off and 85% right in sign). Trends between faces are barely tested. No measured case had a halogen, a precursor or a large ligand, or was on Mo or a compound."], "this_network": {"fragments": 95, "steps": {"with a saddle": 172, "with no saddle on their lowest proposed path": 1, "with an estimated top": 6, "dropped, since a fragment of theirs falls apart by itself": 2}, "layers": 11}, "how_steps_are_given": "Each functional's list is the reaction energy and the barrier (electronic, in eV), and log10 of the rate constant per second at 200, 300 and 400 °C. All are for the bare face, and count from reactants that lie apart, so crowding changes them. A rate is the constant times each reactant's coverage, and a landing's is for one site at its dose's pressure. The bonds and the prefactor are rev-vdW-DF2's, and the prefactor goes with the electronic barrier at 300 °C. The lists of fastest steps rank only scissions, chosen transfers and desorption, and not additions or most other reverse steps, which may be faster.", "cycle": {"simulation": "rev-vdW-DF2's at 400 °C", "outcome": "self-limited growth, with solid MoO2 favoured", "its last cycle's balance for each Mo atom, to two figures, without traces but with side reactions, which an endless supply of gas can make huge": "MoH2(EtCp)2(g) + 1e+07 O3(g) → Mo(s) + 0.077 cyclo[C(CHCH3)CHCHCHCH](g) + 13 CO2(g) + 0.51 CO(g) + 9.7 H2(g) + 1.6e+07 O2(g)", "route": "One closed route along that cycle's net flows, for one unit of Mo. Others run beside it, so its net reaction needn't be the balance.", "net": {"reaction": "MoH2(EtCp)2(g) + 28/3 O3(g) → Mo(s) + 14 CO2(g) + 10 H2(g)", "electronic energy, and free energy at 200, 300 and 400 °C with each gas at 1 bar, in eV": {"rev-vdW-DF2": [-66.36, -75.87, -77.59, -79.32], "r²SCAN+rVV10": [-69.55, -79.05, -80.77, -82.5], "optB88-vdW": [-67.24, -76.75, -78.47, -80.2], "RPBE": [-67.79, -77.3, -79.01, -80.74]}, "agreement": "The functionals agree on the sign at 300 °C, where they differ by up to 3.18 eV, or 4% of its mean size.", "by_other_methods": {"about": "Enthalpy at 298 K, partly from measurement. The gases and the solid's free atoms are in each method, in Gaussians, with rev-vdW-DF2's vibrations. The atoms condense by their elements' measured enthalpies of sublimation (CRC Handbook, 2000), and a compound forms from its elements in rev-vdW-DF2. It has no spin–orbit coupling, whose lowering of a heavy atom would put deposition further downhill. No rate or simulation uses it. Against the tabulated enthalpies of 12 reductions of gaseous halides and oxides by H₂, the mean absolute error was 0.46 eV (20% of the mean size) in ωB97M-V, 0.55 (23%) in ωB97M(2) and 0.35 (15%) in CCSD(T). So ωB97M-V missed our pass mark (0.5 eV and 15%). On the 26 reactions by which the slabs' methods were checked, the mean absolute error was 0.72 eV (21% of the mean size) in ωB97M-V, 0.85 (25%) in ωB97M(2) and 0.32 (9.4%) in CCSD(T). On the 3 that burn ligands, the mean absolute error was 1.68 eV (2.7% of the mean size) in ωB97M-V, 1.68 (2.7%) in ωB97M(2) and 0.32 (2.1%) in CCSD(T) (on the 1 that gave a value). No scored case had Rh or Ir.", "enthalpy_at_25_°C_eV": {"CCSD(T)": -72.77, "ωB97M-V": -75.01, "ωB97M(2)": -74.58}}}, "doses": [{"dose": "MoH2(EtCp)2", "sum": "MoH2(EtCp)2(g) → Mo(s) + 10 H2(g) + 7 C2*", "steps": [{"step": "MoH2(EtCp)2(g) → MoH2(EtCp)2*", "rev-vdW-DF2": [-4.77, 0.0, 3.7, 3.6, 3.6], "r²SCAN+rVV10": [-5.22, 0.0, 3.7, 3.6, 3.6], "optB88-vdW": [-4.59, 0.0, 3.7, 3.6, 3.6], "RPBE": [-2.17, 0.0, 3.7, 3.6, 3.6]}, {"step": "MoH2(EtCp)2* → MoH(EtCp)2* + H*, with no saddle by assumption", "note": "Many starts of MoH2(EtCp)2* fell apart as they relaxed on the learned potential PET-MAD, so the simulation lets it split and rejoin with no saddle, beside any path that has one. DFT didn't test that.", "reaction_energy_eV": {"rev-vdW-DF2": -0.23, "r²SCAN+rVV10": -0.28, "optB88-vdW": -0.23, "RPBE": 0.01}}, {"step": "MoH(EtCp)2* → Mo(EtCp)2* + H*", "rev-vdW-DF2": [-0.23, 0.12, 12.3, 12.5, 12.7], "r²SCAN+rVV10": [-0.26, 0.16, 11.9, 12.2, 12.3], "optB88-vdW": [-0.21, 0.11, 12.5, 12.6, 12.7], "RPBE": [-0.17, 0.04, 13.0, 13.1, 13.1], "bonds_at_the_saddle": "Mo–H 2.50 Å", "log10_prefactor": 13.6}, {"step": "Mo(EtCp)2* → Mo(cyclo[C(CHCH3)CHCHCHCH])(EtCp)* + H*", "rev-vdW-DF2": [-0.56, 0.54, 8.2, 9.1, 9.7], "r²SCAN+rVV10": [-0.62, 0.57, 8.0, 8.8, 9.5], "optB88-vdW": [-0.51, 0.59, 7.7, 8.6, 9.3], "RPBE": [-0.56, 0.56, 8.0, 8.9, 9.5], "bonds_at_the_saddle": "C–H 1.57 Å", "log10_prefactor": 13.8}, {"step": "Mo(cyclo[C(CHCH3)CHCHCHCH])(EtCp)* → Mo(EtCp)* + cyclo[C(CHCH3)CHCHCHCH]*", "rev-vdW-DF2": [-0.08, 0.56, 7.5, 8.5, 9.3], "r²SCAN+rVV10": [-0.16, 0.6, 7.1, 8.2, 9.0], "optB88-vdW": [0.02, 0.51, 8.0, 9.0, 9.6], "RPBE": [0.46, 0.49, 8.3, 9.2, 9.8], "bonds_at_the_saddle": "Mo–C 3.19 Å", "log10_prefactor": 13.5}, {"step": "Mo(EtCp)* → Mo(cyclo[C(CHCH3)CHCHCHCH])* + H*", "rev-vdW-DF2": [-0.63, 0.27, 11.0, 11.3, 11.5], "r²SCAN+rVV10": [-0.76, 0.28, 10.9, 11.2, 11.5], "optB88-vdW": [-0.54, 0.33, 10.3, 10.7, 11.1], "RPBE": [-0.39, 0.36, 10.0, 10.5, 10.8], "bonds_at_the_saddle": "C–H 1.48 Å", "log10_prefactor": 13.7}, {"step": "Mo(cyclo[C(CHCH3)CHCHCHCH])* → Mo* + cyclo[C(CHCH3)CHCHCHCH]*", "rev-vdW-DF2": [-0.04, 0.18, 11.1, 11.5, 11.7], "r²SCAN+rVV10": [-0.01, 0.22, 10.6, 11.0, 11.4], "optB88-vdW": [-0.12, 0.12, 11.7, 12.0, 12.2], "RPBE": [-0.2, 0.11, 11.9, 12.1, 12.2], "bonds_at_the_saddle": "Mo–C 3.06 Å", "log10_prefactor": 13.0}, {"step": "cyclo[C(CHCH3)CHCHCHCH]* → cyclo[C(CHCH2)CHCHCHCH]* + H*", "times": "2", "rev-vdW-DF2": [-0.79, 0.33, 10.6, 11.0, 11.3], "r²SCAN+rVV10": [-0.88, 0.3, 10.9, 11.2, 11.5], "optB88-vdW": [-0.74, 0.41, 9.8, 10.3, 10.7], "RPBE": [-0.67, 0.39, 10.0, 10.5, 10.9], "bonds_at_the_saddle": "C–H 1.51 Å", "log10_prefactor": 13.9}, {"step": "cyclo[C(CHCH2)CHCHCHCH]* → cyclo[C(CHCH)CHCHCHCH]* + H*", "times": "2", "rev-vdW-DF2": [-0.38, 0.72, 6.7, 7.8, 8.6], "r²SCAN+rVV10": [-0.45, 0.72, 6.7, 7.8, 8.6], "optB88-vdW": [-0.33, 0.79, 5.9, 7.1, 8.0], "RPBE": [-0.32, 0.76, 6.2, 7.4, 8.2], "bonds_at_the_saddle": "C–H 1.45 Å", "log10_prefactor": 14.1}, {"step": "cyclo[C(CHCH)CHCHCHCH]* → cyclo[C(CHC)CHCHCHCH]* + H*", "times": "2", "rev-vdW-DF2": [-0.25, 0.64, 7.3, 8.4, 9.1], "r²SCAN+rVV10": [-0.31, 0.71, 6.6, 7.8, 8.6], "optB88-vdW": [-0.25, 0.63, 7.5, 8.5, 9.2], "RPBE": [-0.24, 0.62, 7.5, 8.6, 9.3], "bonds_at_the_saddle": "C–H 1.72 Å", "log10_prefactor": 14.0}, {"step": "cyclo[C(CHC)CHCHCHCH]* → cyclo[C(CC)CHCHCHCH]* + H*", "times": "2", "rev-vdW-DF2": [-0.19, 0.79, 6.1, 7.4, 8.3], "r²SCAN+rVV10": [-0.27, 0.79, 6.1, 7.3, 8.2], "optB88-vdW": [-0.15, 0.85, 5.4, 6.8, 7.8], "RPBE": [-0.15, 0.84, 5.6, 6.9, 7.9], "bonds_at_the_saddle": "C–H 1.52 Å", "log10_prefactor": 14.3}, {"step": "cyclo[C(CC)CHCHCHCH]* → CHCHCHCHCCC*", "times": "2", "rev-vdW-DF2": [-0.13, 0.93, 4.0, 5.6, 6.8], "r²SCAN+rVV10": [-0.21, 0.94, 3.9, 5.6, 6.7], "optB88-vdW": [-0.09, 0.98, 3.5, 5.3, 6.5], "RPBE": [-0.11, 0.97, 3.6, 5.3, 6.5], "bonds_at_the_saddle": "C–C 2.00 Å", "log10_prefactor": 13.8}, {"step": "CHCHCHCHCCC* → CCHCHCHCCC* + H*", "times": "2", "rev-vdW-DF2": [-0.43, 0.42, 9.8, 10.4, 10.9], "r²SCAN+rVV10": [-0.51, 0.44, 9.7, 10.3, 10.8], "optB88-vdW": [-0.43, 0.45, 9.5, 10.2, 10.7], "RPBE": [-0.44, 0.44, 9.6, 10.3, 10.8], "bonds_at_the_saddle": "C–H 1.55 Å", "log10_prefactor": 14.1}, {"step": "CCHCHCHCCC* → CCCHCHCCC* + H*", "times": "2", "rev-vdW-DF2": [-0.52, 0.51, 8.5, 9.3, 9.8], "r²SCAN+rVV10": [-0.63, 0.48, 8.8, 9.5, 10.0], "optB88-vdW": [-0.48, 0.57, 7.9, 8.8, 9.4], "RPBE": [-0.45, 0.61, 7.4, 8.4, 9.1], "bonds_at_the_saddle": "C–H 1.51 Å", "log10_prefactor": 13.8}, {"step": "CCCHCHCCC* → CCHCHCC* + C2*", "times": "2", "rev-vdW-DF2": [-0.55, 1.05, 2.3, 4.2, 5.5], "r²SCAN+rVV10": [-0.58, 1.12, 1.5, 3.5, 5.0], "optB88-vdW": [-0.6, 1.03, 2.5, 4.3, 5.7], "RPBE": [-0.58, 1.09, 1.8, 3.8, 5.2], "bonds_at_the_saddle": "C–C 2.22 Å", "log10_prefactor": 13.4}, {"step": "CCHCHCC* → CHCC* + CHC*", "times": "2", "rev-vdW-DF2": [-0.28, 1.07, 2.7, 4.6, 5.9], "r²SCAN+rVV10": [-0.41, 1.03, 3.1, 4.9, 6.1], "optB88-vdW": [-0.2, 1.16, 1.7, 3.7, 5.1], "RPBE": [-0.21, 1.17, 1.6, 3.6, 5.1], "bonds_at_the_saddle": "C–C 1.90 Å", "log10_prefactor": 13.9}, {"step": "CHCC* → C2* + CH*", "times": "2", "rev-vdW-DF2": [-0.85, 0.48, 8.3, 9.1, 9.8], "r²SCAN+rVV10": [-0.97, 0.49, 8.2, 9.1, 9.7], "optB88-vdW": [-0.89, 0.47, 8.4, 9.2, 9.8], "RPBE": [-0.89, 0.48, 8.3, 9.2, 9.8], "bonds_at_the_saddle": "C–C 1.95 Å", "log10_prefactor": 13.4}, {"step": "CHC* → C2* + H*", "times": "2", "rev-vdW-DF2": [-0.15, 1.0, 3.8, 5.5, 6.6], "r²SCAN+rVV10": [-0.21, 1.02, 3.6, 5.3, 6.5], "optB88-vdW": [-0.14, 1.05, 3.3, 5.1, 6.3], "RPBE": [-0.1, 1.05, 3.3, 5.0, 6.3], "bonds_at_the_saddle": "C–H 1.39 Å", "log10_prefactor": 14.3}, {"step": "CH* → C* + H*", "times": "2", "rev-vdW-DF2": [-0.01, 1.11, 2.3, 4.2, 5.5], "r²SCAN+rVV10": [-0.03, 1.18, 1.5, 3.5, 4.9], "optB88-vdW": [0.04, 1.17, 1.6, 3.6, 5.0], "RPBE": [0.16, 1.24, 0.9, 3.0, 4.5], "bonds_at_the_saddle": "C–H 1.53 Å", "log10_prefactor": 13.9}, {"step": "2 C* → C2*", "rev-vdW-DF2": [-0.13, 1.65, -4.3, -1.3, 0.9], "r²SCAN+rVV10": [-0.1, 1.72, -5.0, -1.9, 0.4], "optB88-vdW": [-0.21, 1.57, -3.5, -0.6, 1.4], "RPBE": [-0.35, 1.39, -1.5, 1.1, 2.8], "bonds_at_the_saddle": "C–C 2.06 Å", "log10_prefactor": 13.2}, {"step": "2 H* → H2*, with no saddle by assumption", "times": "10", "note": "Many starts of H2* fell apart as they relaxed on the learned potential PET-MAD, so the simulation lets it split and rejoin with no saddle, beside any path that has one. DFT didn't test that.", "reaction_energy_eV": {"rev-vdW-DF2": 1.01, "r²SCAN+rVV10": 1.13, "optB88-vdW": 0.99, "RPBE": 0.95}}, {"step": "H2* → H2(g)", "times": "10", "rev-vdW-DF2": [0.4, 0.4, 10.5, 11.1, 11.6], "r²SCAN+rVV10": [0.49, 0.49, 9.5, 10.3, 10.9], "optB88-vdW": [0.35, 0.35, 11.0, 11.6, 11.9], "RPBE": [0.21, 0.21, 12.6, 12.8, 13.0], "log10_prefactor": 14.7}, {"step": "Mo* → Mo(s)", "reaction_energy_eV": {"rev-vdW-DF2": -1.12, "r²SCAN+rVV10": -1.18, "optB88-vdW": -1.03, "RPBE": -0.99}}]}, {"dose": "O3", "sum": "28/3 O3(g) + 7 C2* → 14 CO2(g)", "steps": [{"step": "O3(g) → 3 O*", "times": "28/3", "note": "No minimum was found for O3*, whose pieces stand for it.", "rev-vdW-DF2": [-14.06, 0.0, 5.1, 5.0, 5.0], "r²SCAN+rVV10": [-15.0, 0.0, 5.1, 5.0, 5.0], "optB88-vdW": [-14.25, 0.0, 5.1, 5.0, 5.0], "RPBE": [-12.78, 0.0, 5.1, 5.0, 5.0]}, {"step": "C2* + O* → CCO*", "times": "7", "rev-vdW-DF2": [2.17, 2.7, -15.2, -10.2, -6.7], "r²SCAN+rVV10": [2.36, 2.87, -17.0, -11.7, -8.0], "optB88-vdW": [2.22, 2.74, -15.7, -10.6, -7.0], "RPBE": [1.98, 2.7, -15.2, -10.2, -6.7], "bonds_at_the_saddle": "C–O 1.58 Å", "log10_prefactor": 13.5}, {"step": "CCO* → CO* + C*", "times": "7", "rev-vdW-DF2": [-0.3, 0.84, 4.9, 6.4, 7.5], "r²SCAN+rVV10": [-0.37, 0.89, 4.4, 6.1, 7.2], "optB88-vdW": [-0.3, 0.79, 5.4, 6.9, 7.9], "RPBE": [-0.23, 0.64, 7.0, 8.2, 9.1], "bonds_at_the_saddle": "C–C 1.78 Å", "log10_prefactor": 13.9}, {"step": "C* + O* → CO*", "times": "7", "rev-vdW-DF2": [1.73, 2.56, -13.8, -9.0, -5.7], "r²SCAN+rVV10": [1.88, 2.79, -16.1, -11.0, -7.4], "optB88-vdW": [1.71, 2.54, -13.5, -8.8, -5.5], "RPBE": [1.4, 2.42, -12.3, -7.8, -4.7], "bonds_at_the_saddle": "C–O 1.88 Å", "log10_prefactor": 13.5}, {"step": "CO* + O* → CO2*", "times": "14", "rev-vdW-DF2": [1.47, 1.74, -5.9, -2.7, -0.4], "r²SCAN+rVV10": [1.56, 1.86, -7.2, -3.8, -1.3], "optB88-vdW": [1.51, 1.76, -6.1, -2.8, -0.5], "RPBE": [1.58, 1.77, -6.2, -2.9, -0.6], "bonds_at_the_saddle": "C–O 1.66 Å", "log10_prefactor": 12.6}, {"step": "CO2* → CO2(g)", "times": "14", "rev-vdW-DF2": [1.55, 1.55, 0.1, 3.0, 5.0], "r²SCAN+rVV10": [1.77, 1.77, -2.2, 1.0, 3.3], "optB88-vdW": [1.54, 1.54, 0.2, 3.1, 5.1], "RPBE": [0.58, 0.58, 10.5, 11.6, 12.3], "log10_prefactor": 16.7}]}]}, "competing_reactions": {"fastest_steps_of_each_reactant_and_ligand": {"MoH2(EtCp)2*": [{"step": "MoH2(EtCp)2* → MoH(EtCp)2* + H*, with no saddle by assumption", "values": "as above"}, {"step": "MoH2(EtCp)2* → MoH(EtCp)2* + H*", "rev-vdW-DF2": [-0.23, 0.16, 12.0, 12.3, 12.4], "r²SCAN+rVV10": [-0.28, 0.18, 11.8, 12.1, 12.3], "optB88-vdW": [-0.23, 0.16, 12.0, 12.2, 12.4], "RPBE": [0.01, 0.21, 11.4, 11.8, 12.0], "bonds_at_the_saddle": "Mo–H 2.29 Å", "log10_prefactor": 13.6}, {"step": "MoH2(EtCp)2* → MoH2(cyclo[C(CHCH3)CHCHCHCH])(EtCp)* + H*", "rev-vdW-DF2": [-0.75, 0.3, 10.7, 11.0, 11.3], "r²SCAN+rVV10": [-0.9, 0.3, 10.7, 11.1, 11.3], "optB88-vdW": [-0.67, 0.35, 10.2, 10.6, 11.0], "RPBE": [-0.26, 0.48, 8.8, 9.5, 10.0], "bonds_at_the_saddle": "C–H 1.46 Å", "log10_prefactor": 13.7}, {"step": "MoH2(EtCp)2* → MoH2(EtCp)2(g)", "rev-vdW-DF2": [4.77, 4.77, -33.8, -24.7, -18.4], "r²SCAN+rVV10": [5.22, 5.22, -38.6, -28.7, -21.8], "optB88-vdW": [4.59, 4.59, -31.9, -23.1, -17.0], "RPBE": [2.17, 2.17, -6.1, -1.9, 1.1], "log10_prefactor": 17.2}], "(EtCp)*": [{"step": "(EtCp)* → cyclo[C(CHCH3)CHCHCHCH]* + H*", "rev-vdW-DF2": [-0.65, 0.12, 12.7, 12.7, 12.7], "r²SCAN+rVV10": [-0.78, 0.1, 12.9, 12.9, 12.9], "optB88-vdW": [-0.57, 0.17, 12.2, 12.3, 12.4], "RPBE": [-0.25, 0.35, 10.3, 10.8, 11.1], "bonds_at_the_saddle": "C–H 1.47 Å", "log10_prefactor": 13.8}, {"step": "(EtCp)* → cyclo[C(CH2CH2)CHCHCHCH]* + H*", "rev-vdW-DF2": [-0.56, 0.66, 6.9, 7.8, 8.5], "r²SCAN+rVV10": [-0.67, 0.68, 6.7, 7.6, 8.3], "optB88-vdW": [-0.47, 0.73, 6.2, 7.2, 8.0], "RPBE": [-0.12, 0.99, 3.4, 4.9, 6.0], "bonds_at_the_saddle": "C–H 1.56 Å", "log10_prefactor": 13.6}, {"step": "(EtCp)* + O* → cyclo[C(CHCH3)CHCHCHCH]* + OH*", "rev-vdW-DF2": [0.46, 1.12, 2.3, 4.1, 5.4], "r²SCAN+rVV10": [0.39, 1.13, 2.2, 4.1, 5.4], "optB88-vdW": [0.54, 1.19, 1.5, 3.5, 4.9], "RPBE": [0.85, 1.41, -0.8, 1.5, 3.2], "bonds_at_the_saddle": "C–H 1.59 Å, H–O 1.18 Å", "log10_prefactor": 14.0}]}, "the_precursor_alone": {"about": "One dose and purge of the precursor on the clean face at 400 °C, in rev-vdW-DF2's simulation.", "gases_given_off_less_taken_up_per_nm2": {"H2(g)": 13, "MoH2(EtCp)2(g)": -1.6}, "left_on_each_nm2": {"CCCHCHCCC*": 2.4, "C2*": 1.9, "C*": 0.47, "CCCHCHCC*": 0.097}, "one_of_its_routes": "MoH2(EtCp)2(g) → Mo(s) + 2 CCCHCHCCC* + 8 H2(g)", "steps": [{"step": "MoH2(EtCp)2(g) → MoH2(EtCp)2*", "values": "as above"}, {"step": "MoH2(EtCp)2* → MoH(EtCp)2* + H*, with no saddle by assumption", "values": "as above"}, {"step": "MoH(EtCp)2* → Mo(EtCp)2* + H*", "values": "as above"}, {"step": "Mo(EtCp)2* → Mo(cyclo[C(CHCH3)CHCHCHCH])(EtCp)* + H*", "values": "as above"}, {"step": "Mo(cyclo[C(CHCH3)CHCHCHCH])(EtCp)* → Mo(EtCp)* + cyclo[C(CHCH3)CHCHCHCH]*", "values": "as above"}, {"step": "Mo(EtCp)* → Mo(cyclo[C(CHCH3)CHCHCHCH])* + H*", "values": "as above"}, {"step": "Mo(cyclo[C(CHCH3)CHCHCHCH])* → Mo* + cyclo[C(CHCH3)CHCHCHCH]*", "values": "as above"}, {"step": "cyclo[C(CHCH3)CHCHCHCH]* → cyclo[C(CHCH2)CHCHCHCH]* + H*", "times": "2", "values": "as above"}, {"step": "cyclo[C(CHCH2)CHCHCHCH]* → cyclo[C(CHCH)CHCHCHCH]* + H*", "times": "2", "values": "as above"}, {"step": "cyclo[C(CHCH)CHCHCHCH]* → cyclo[C(CHC)CHCHCHCH]* + H*", "times": "2", "values": "as above"}, {"step": "cyclo[C(CHC)CHCHCHCH]* → cyclo[C(CC)CHCHCHCH]* + H*", "times": "2", "values": "as above"}, {"step": "cyclo[C(CC)CHCHCHCH]* → CHCHCHCHCCC*", "times": "2", "values": "as above"}, {"step": "CHCHCHCHCCC* → CCHCHCHCCC* + H*", "times": "2", "values": "as above"}, {"step": "CCHCHCHCCC* → CCCHCHCCC* + H*", "times": "2", "values": "as above"}, {"step": "2 H* → H2*, with no saddle by assumption", "times": "8", "values": "as above"}, {"step": "H2* → H2(g)", "times": "8", "values": "as above"}, {"step": "Mo* → Mo(s)", "values": "as above"}]}, "by_thermodynamics": {"about": "Each reactant's most favourable overall reaction by itself or with the film, whatever its rate, among the calculated solids and this network's gases, by rev-vdW-DF2's free energy at 300 °C.", "MoH2(EtCp)2": {"reaction": "27 Mo(s) + MoH2(EtCp)2(g) → 14 Mo2C(s) + 10 H2(g)", "electronic energy, and free energy at 200, 300 and 400 °C with each gas at 1 bar, in eV": {"rev-vdW-DF2": [-7.38, -14.75, -15.79, -16.87], "r²SCAN+rVV10": [-5.66, -13.03, -14.07, -15.15], "optB88-vdW": [-6.74, -14.11, -15.15, -16.23], "RPBE": [-3.72, -11.09, -12.13, -13.21]}, "agreement": "The functionals agree on the sign at 300 °C, where they differ by up to 3.66 eV, or 26% of its mean size."}, "O3": {"reaction": "3/2 Mo(s) + O3(g) → 3/2 MoO2(s)", "electronic energy, and free energy at 200, 300 and 400 °C with each gas at 1 bar, in eV": {"rev-vdW-DF2": [-10.72, -9.65, -9.43, -9.23], "r²SCAN+rVV10": [-11.53, -10.45, -10.24, -10.03], "optB88-vdW": [-11.21, -10.13, -9.92, -9.71], "RPBE": [-9.26, -8.18, -7.97, -7.76]}, "agreement": "The functionals agree on the sign at 300 °C, where they differ by up to 2.27 eV, or 24% of its mean size."}}, "decomposition_in_the_gas": {"method": "Single points in Gaussian bases in our DFT code, on PBE0-D3(BJ) structures, for the single steps that a search with the learned potential OrbMol-v2 found likeliest. Saddles have transition-state theory's rates, and bonds that break without one a ceiling, from rejoining at every collision. The rates are for 10 Pa of the vapour in 100 Pa of N2, and are forward ones alone, so less is lost where the products rejoin. Surfaces, chains and routes of several steps aren't counted, and can be far faster. Against 5 measured rates of silanes' and aluminium alkyls' eliminations at high pressure, the rates were off by a mean factor of 18.1 in ωB97M-V, 19.8 in PBE0-D3(BJ) and 86.0 in r²SCAN-D4. As free-energy barriers, in ωB97M-V, 8 differences between them of over 0.2 eV (0.68 on average) were 29% off, and 100% had the right sign. So ωB97M-V missed our pass mark (tenfold, with differences under 50% off and 85% right in sign). No transition metal's rate was checked, nor the slowing at low pressure. These rates aren't in the simulation.", "MoH2(EtCp)2": {"fastest_at_400_°C": "MoH2(EtCp)2 → Mo(EtCp)2 + H2", "doubts": ["Some of these results are doubtful; see the notes after them."], "log10 of a ceiling on the calculated channels' forward rate per second at 200, 300 and 400 °C": {"ωB97M-V": [5.8, 6.7, 6.8], "PBE0-D3(BJ)": [5.5, 6.7, 6.8], "r²SCAN-D4": [5.2, 6.6, 6.8], "ωB97M(2)": [2.7, 5.3, 6.6]}, "notes_on_the_results": {"doubts": ["The fastest channel, MoH2(EtCp)2 → Mo(EtCp)2 + H2, needs a change of spin, so its real rate may be lower by many powers of ten."]}}, "O3": {"fastest_at_400_°C": "O3 → O2 + O", "log10 of a ceiling on the calculated channels' forward rate per second at 200, 300 and 400 °C": {"ωB97M-V": [0.5, 1.8, 2.7], "PBE0-D3(BJ)": [0.5, 1.8, 2.7], "r²SCAN-D4": [-1.4, 0.2, 1.4], "ωB97M(2)": [0.3, 1.6, 2.5], "CCSD(T)": [-1.6, 0.1, 1.3]}}}}, "simulated_growth": {"about": "Simulated every 25 °C. Growth is the metal's atoms a nm² in the last cycle, and counts from 0.15. It's unlimited, as in chemical vapour deposition, if it's over 30 or if a dose of the precursor by itself still deposits over a quarter as much after 200 to 1,900 s of it, on the shared steps, which lack any traps or routes that this cycle's add. That deposit may then still be changing, by tenfold or more. What one reactant deposits otherwise is named at about that share, and etching is a net loss of the metal. Such rates assume an endless supply of gas. Self-limited growth needn't be saturated, since the cycle may clear the residues that stop a reactant by itself. A window is where growth is self-limited, the metal's share of the deposit is within 9 at.% of the film's, the precursor doesn't go on depositing with its residues, and no foreign solid is named. One is named only if it's favoured at the end of every dose (in unlimited growth, of the precursor's), among the elements and the incomplete set of compounds, nearly all binary, that were calculated. The face also has to hold over one atom a nm² of each of its foreign elements, even if only in whole ligands, so a solid may be favoured within a window too. Of several, the one that gains most for each of its atoms is named, though another may be more stable. Where the cycles swing, and no solid passes that test in all of them, one that passes it in over half of them is named. Wherever growth passed those tests as self-limited, up to five cycles were also run with the precursor's dose 100 times as long, and likewise with that of any co-reactant with Al or Zn. The precursor's part of a deposit is its metal, and that co-reactant's is all the rest. Unless that part was then under 4.5 atoms a nm², or under 7.5 times the usual growth, whole runs followed with the dose 10 and 100 times as long, and one that swings gives its mean. A rise from one length to the next is steep if each usual dose's length adds over 0.15 atoms a nm², and over a quarter of the usual growth. Growth doesn't count as self-limited where that part passes 45 atoms a nm² (80 for the precursor on a metal, with a co-reactant of Si or B, or with one of Al or Zn where the precursor alone deposits under 0.15) with or after a steep rise, even if it then levels off. Where the hundredfold dose gave under 45, but over 13.5 and over 22.5 times the usual growth, a dose 1,000 times as long was run too, which counts only if its own rise is steep. All those runs start from the clean face, which a longer dose can poison sooner, so a rise can be missed. The amounts are given up to 400 °C, and not for the further runs. All four functionals put every checked deposition from a halide, a carbonyl or RuO4 too far uphill, by about half of its enthalpy's mean size, so a lack of growth, or etching, may be false even where they agree.", "doubt": "With O2 or O3 alone, all 12 checked published processes of Co, Cu, Ni and W gave oxides, which can't grow in these cycles, so the growth of metallic Mo is probably false. As the precursor lands, a ligand already lets go of much of its hold on the metal, so its binding includes that, and its first barriers aren't those of the whole molecule. Whether a search finds such a form is partly chance, and can make similar precursors' binding differ by over 2 eV. The precursor's carbon has no sink in the model's main runs, so any that stays shuts the face, and limits the growth by assumption. A lack of deposition by the precursor alone, or a window's upper end, is therefore no sign that it's stable. In the other limit, if its carbon can also become graphite with no barrier, which may be too easy, the precursor alone first goes on depositing at 200 °C in rev-vdW-DF2. Only bare C atoms and chains become graphite, so any other fragments can jam the face, and delay that by over 100 K. At 175 °C in rev-vdW-DF2 the cycles don't settle, but swing, and their mean is given. Such swings need the model's uniform layer, and may not be real. Near or below the simulated amounts of O*, DFT's layers rebuild the face or react, so their saturation is unsure, and a real face may go on reacting.", "rev-vdW-DF2": {"outcomes": {"50 to 350 °C": "no growth of Mo, with solid MoO2 favoured", "375 to 400 °C": "self-limited growth, with solid MoO2 favoured", "425 to 650 °C": "self-limited growth"}, "°C": [100, 150, 200, 250, 300, 350, 400], "Mo in a cycle": [0, 0.022, 0, 0, 0, 0, 1.4], "Mo from the precursor alone, with no sink for its carbon": [0, 0, 0, 0, 0, 0, 0], "Mo from the precursor alone, if its residues can form solids, and its carbon graphite, with no barrier": [0, 0, 0.97, 1.9, 5.7, 57, 470], "still_changing_in_the_last_cycle": "150 °C", "where_the_layer_swings_from_cycle_to_cycle_so_that_the_last_ones'_mean_is_given": "175 °C", "C left in broken ligands by its first dose": [24, 24, 25, 25, 25, 24, 22], "at_350_°C_where_the_cycles_give_no_growth": {"left_on_each_nm2": {"O*": 16, "MoO(EtCp)*": 2.0}, "most_limiting_step": "MoH(EtCp)* → MoH* + (EtCp)*, in the dose and purge of MoH2(EtCp)2. Its barrier on the bare face is 0.47 eV. Made ten times faster both ways, it raises the growth a few cycles later from 2.8e-06 to 4.3e-06, the most of 1 tried that pile up no residue. Over the last 20 of 200 more cycles the mean growth is 3.2e-06 with that haste, and 9.3e-07 without."}}, "r²SCAN+rVV10": {"outcomes": {"50 to 425 °C": "no growth of Mo, with solid MoO2 favoured", "450 °C": "self-limited growth, with solid MoO2 favoured", "475 to 650 °C": "self-limited growth"}, "°C": [100, 150, 200, 250, 300, 350, 400], "Mo in a cycle": [0, 0.017, 0, 0, 0, 0, 0], "Mo from the precursor alone, with no sink for its carbon": [0, 0, 0, 0, 0, 0, 0], "Mo from the precursor alone, if its residues can form solids, and its carbon graphite, with no barrier": [0, 0, 0, 1.8, 2.0, 6.0, 48], "C left in broken ligands by its first dose": [23, 24, 24, 25, 25, 24, 22], "at_400_°C_where_the_cycles_give_no_growth": {"left_on_each_nm2": {"O*": 15, "MoO(EtCp)*": 2.0}, "most_limiting_step": "MoH(EtCp)* → MoH* + (EtCp)*, in the dose and purge of MoH2(EtCp)2. Its barrier on the bare face is 0.49 eV. Made ten times faster both ways, it raises the growth a few cycles later from 2.1e-06 to 3.6e-06, the most of 1 tried that pile up no residue. Over the last 20 of 200 more cycles the mean growth is 2.6e-06 with that haste, and 7.1e-07 without."}}, "optB88-vdW": {"outcomes": {"50 to 375 °C": "no growth of Mo, with solid MoO2 favoured", "400 to 425 °C": "self-limited growth, with solid MoO2 favoured", "450 to 650 °C": "self-limited growth"}, "°C": [100, 150, 200, 250, 300, 350, 400], "Mo in a cycle": [0, 0, 0, 0, 0, 0, 0.9], "Mo from the precursor alone, with no sink for its carbon": [0, 0, 0, 0, 0, 0, 0], "Mo from the precursor alone, if its residues can form solids, and its carbon graphite, with no barrier": [0, 0, 0.41, 1.8, 3.1, 25, 210], "C left in broken ligands by its first dose": [24, 24, 25, 25, 25, 24, 22], "at_375_°C_where_the_cycles_give_no_growth": {"left_on_each_nm2": {"O*": 16, "MoO(EtCp)*": 2.0}, "most_limiting_step": "The face is still slowly filling with C, of which the doses remove less than they bring."}}, "RPBE": {"outcomes": {"50 to 225 °C": "no growth of Mo, with solid Mo4O11 favoured", "250 to 300 °C": "no growth of Mo, with solid Mo4O11 favoured; the precursor by itself deposits more if its residues can form Mo2C", "325 to 400 °C": "self-limited growth; the precursor by itself deposits more if its residues can form Mo2C", "425 to 500 °C": "growth; the deposit rises steeply with a longer dose of MoH2(EtCp)2, to several layers; the precursor by itself deposits more if its residues can form Mo2C", "525 to 650 °C": "unlimited growth, with solid Mo2C favoured; the precursor by itself deposits more if its residues can form Mo2C"}, "°C": [100, 150, 200, 250, 300, 350, 400], "Mo in a cycle": [0, 0, 0, 0, 0, 3.0, 2.7], "Mo from the precursor alone, with no sink for its carbon": [0.14, 0.048, 0.032, 0, 0, 0, 0], "the same if its residues can form solids": [0.14, 0.021, 0, 7.5, 8.7, 92, 820], "Mo from the precursor alone, if its residues can form solids, and its carbon graphite, with no barrier": [0.024, 46, 110, 440, 5300, 45000, 87000], "atoms a nm² in a cycle with longer doses of MoH2(EtCp)2": {"400 °C": {"times as long": [1, 10, 100], "Mo": [2.7, 2.8, 20]}}, "still_changing_in_the_last_cycle": "325 °C", "earlier_cycles_that_did_grow_where_the_last_doesn't,_if_ten_or_more": {"175 °C": 21, "200 °C": 30, "225 °C": 33, "250 °C": 37, "275 °C": 41, "300 °C": 49}, "C left in broken ligands by its first dose": [15, 13, 13, 13, 14, 14, 12], "at_300_°C_where_the_cycles_give_no_growth": {"left_on_each_nm2": {"O*": 14, "MoO(EtCp)*": 2.0}, "most_limiting_step": "Mo(EtCp)* → Mo* + (EtCp)*, in the dose and purge of MoH2(EtCp)2. Its barrier on the bare face is 0.04 eV. Made ten times faster both ways, it raises the growth a few cycles later from 3.1e-06 to 5.5e-06, the most of 1 tried that pile up no residue. Over the last 20 of 200 more cycles the mean growth is 3.3e-06 with that haste, and 6.5e-07 without. It makes a bare adatom, which real growth may not need."}}, "rev-vdW-DF2, if every adsorbate crowds every other": {"50 °C": "no growth of Mo, with solid MoO2 favoured", "75 to 200 °C": "no growth of Mo, with solid C favoured", "225 °C": "no growth of Mo, with solid MoO2 favoured", "250 to 325 °C": "no growth of Mo, with solid C favoured", "350 to 650 °C": "no growth of Mo, with solid MoO2 favoured"}}, "one_simulated_cycle": {"about": "Cycle 3 of rev-vdW-DF2's simulation at 400 °C, on each nm². Only the largest amounts are given.", "doses": [{"dose": "MoH2(EtCp)2", "gases_given_off_less_taken_up": {"H2(g)": 12, "MoH2(EtCp)2(g)": -1.4, "CO(g)": 0.72, "CO2(g)": 0.21, "cyclo[C(CHCH3)CHCHCHCH](g)": 0.11}, "left_after_its_purge": {"O*": 14, "C2*": 4.1, "CCCHCHCCC*": 1.1, "C*": 0.7, "CCCHCHCC*": 0.23}}, {"dose": "O3", "gases_given_off_less_taken_up": {"O2(g)": 22000000, "O3(g)": -15000000, "CO2(g)": 18, "H2(g)": 1.3}, "left_after_its_purge": {"O*": 15}}]}, "simulated_window_up_to_400_°C": {"rev-vdW-DF2": "none", "r²SCAN+rVV10": "none", "optB88-vdW": "none", "RPBE": "none", "agreement": "No functional has one.", "rev-vdW-DF2, if every adsorbate crowds every other": "none", "self-limited growth, without the window's other conditions": {"rev-vdW-DF2": "375 to 400 °C", "r²SCAN+rVV10": "none", "optB88-vdW": "400 °C", "RPBE": "325 to 400 °C"}}}